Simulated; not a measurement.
{"formula": "Bi2O2Se", "space_group": "I4/mmm", "property": "the electronic permittivity and Born charges in a chosen functional, on the same structure", "method": {"name": "the electrons' response, starting from the crystal as relaxed in r²SCAN", "program": "our DFT code", "settings": {"functional": "r2scan"}, "run_in": "r²SCAN", "as_run": ["Our DFT code calculated the response to a field by perturbation theory in r²SCAN, on the structure from r²SCAN."], "by_quantity": ["birefringence: r²SCAN, on the structure from r²SCAN, of the electrons alone, at long wavelengths; in size", "electronic permittivity: r²SCAN, on the structure from r²SCAN", "refractive index: r²SCAN, on the structure from r²SCAN, of the electrons alone, at long wavelengths"], "in_general": "Perturbation theory in the chosen functional, with no U, gives the electrons' response to a uniform field, with local fields and exchange and correlation. The structure and magnetic order stay the ground state's, so a difference between functionals is the electrons' alone. Against about 20 crystals' measurements, the mean permittivity in PBEsol was typically 10% high, in r²SCAN 4% high and in HSE06 2% off, more at narrow gaps. Our DFT code, or in a repeat VASP, gives the permittivity and the Born charges, and our own scripts impose the crystal's symmetry and the charges' sum rule, and take square roots for the indices."}, "notes": ["Our DFT code calculated the response to a field by perturbation theory in r²SCAN, on the structure from r²SCAN."], "structure": {"cell": {"a": 3.893, "c": 12.287}, "sites": [["Bi", "4e", 0, 0, 0.3524], ["O", "4d", 0, 0.5, 0.25], ["Se", "2a", 0, 0, 0]], "relaxed_in": "r²SCAN", "starting_structure": "a calculated one from the Materials Project"}, "values": {"electronic_permittivity_in_r²SCAN": 10.96, "refractive_index_in_r²SCAN": 3.31, "birefringence_in_r²SCAN": 0.414}, "notes_on_the_results": {"notes": ["Electronic permittivity ε∞, with the ions held: 11.85 in the plane of a and b and 9.17 along c, with a mean of 10.96. Well below the gap and above the vibrations, the mean gives a refractive index of 3.310, and the birefringence is 0.414, with the lower index for a field along c.", "Born charges in e, as means over directions: Bi +5.91, O −3.96, Se −3.90 (principal values −4.28, −4.28 and −3.15)."]}, "run_times": {"this_calculation": ["Our DFT code, r²SCAN single point (5 atoms, 147 k-points): 4 s on 4 vCPUs (AMD EPYC).", "Our DFT code, r²SCAN DFPT permittivity and Born charges with their ground state (5 atoms, 147 k-points, 1,728-point k-mesh for the field's response in a reduced basis, 4,608-point k-mesh for the sum of the electric susceptibility): 4.0 min on 16 vCPUs (AMD EPYC).", "Together these used 64 vCPU-minutes."]}}